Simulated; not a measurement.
{"formula": "Ba6NiPd", "space_group": "P-31c", "property": "Bader charges", "method": {"name": "r²SCAN, with Bader's analysis of the density", "program": "our DFT code", "known_error": "In our tests on over 100 crystals, our DFT code's and VASP's mean charges of an element differed by 0.01 e in the median, and by about 0.3 e at most, in perchlorates, where our DFT code's match a calculation with all the electrons."}, "notes": ["A Bader charge is not an oxidation state: in a salt it's usually smaller, and in an alloy it also counts how the atoms share the space.", "Our own script averages the atoms' charges, and gives any maximum of the density on a bond between two like atoms of a non-metal or metalloid to those atoms.", "The remaining notes are on the crystal's structure and ground state.", "r²SCAN can give a metal moments that are too large, or that the real one lacks, and can choose the wrong order."], "caution": "Some of these results are doubtful; see the notes after them.", "structure": {"cell": {"a": 7.812, "c": 14.953}, "sites": [["Ba", "12i", 0.0099, 0.3306, 0.1229], ["Ni", "2b", 0, 0, 0], ["Pd", "2c", "1/3", "2/3", 0.25]], "relaxed_in": "r²SCAN", "starting_structure": "a calculated one from the Alexandria database"}, "values": {"mean_charges_e": null}, "ground_state": {"method": "r²SCAN", "program": "our DFT code", "energy_above_hull_meV_per_atom": 38, "magnetic_order": "ferromagnetic"}, "notes_on_the_results": {"notes": ["A run for this analysis departs from the ground state's: a moment differs by 0.95 μB. So one of the two isn't converged, or they are in different states. For that reason its figures, which follow, don't count as the crystal's values.", "Bader charges, in e, as each element's mean: Ba +0.64, Ni −1.93 and Pd −1.84.", "The density has maxima away from the nuclei, whose 0.09 electrons per formula unit belong to no atom.", "The atoms' regions have mean volumes, in Å³, of: Ba 49.2, Ni 48.1 and Pd 48.9."]}, "run_times": {"this_property": ["Our DFT code, r²SCAN single point with Bader charges, 2 runs (16 atoms, 150 k-points, spin-polarised): 6.6 to 22 min each on 16 vCPUs (AMD EPYC)."]}}